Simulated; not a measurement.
{"formula": "CaNi2P2", "space_group": "P4/nmm", "property": "plasma frequency and Fermi velocity", "method": {"name": "r²SCAN", "program": "The DFT code and BoltzTraP2 26.3.1", "known_error": "In our tests on 28 metals, its plasma frequencies missed the measured ones by 13% in the median and were mostly too high, most of all in the magnets Fe and FeSn, at 1.7 and 2.6 times the measured."}, "notes": ["BoltzTraP2 interpolated the bands from 2256 irreducible k-points. The sums over the Fermi surface are at 300 K, without spin–orbit coupling. The plasma frequency is Drude's, unscreened. All electrons are taken to have one mean free path λ, which isn't calculated. Correlations that make electrons heavier are left out."], "caution": "The crystal's structure or ground state is in some doubt; see the notes after the results.", "structure": {"origin_choice": 2, "cell": {"a": 3.945, "c": 9.204}, "sites": [["Ca", "2c", 0.25, 0.25, 0.2521], ["Ni", "2a", 0.75, 0.25, 0], ["Ni", "2c", 0.25, 0.25, 0.618], ["P", "2b", 0.75, 0.25, 0.5], ["P", "2c", 0.25, 0.25, 0.8686]], "relaxed_in": "r²SCAN", "starting_structure": "a calculated one from the Alexandria database"}, "values": {"plasma_frequency_eV": 4.17, "rms_fermi_velocity_1e5_m_per_s": 3.87, "resistivity_times_mean_free_path_1e-16_ohm_m2": 12.4, "lowest_plasma_frequency_eV": 3.22, "highest_plasma_frequency_eV": 4.58, "resistivity_times_mean_free_path_along_best_axis_1e-16_ohm_m2": 10.4, "resistivity_times_mean_free_path_along_worst_axis_1e-16_ohm_m2": 20.1}, "ground_state": {"method": "r²SCAN", "program": "dft", "energy_above_hull_meV_per_atom": 53, "magnetic_order": "none"}, "notes_on_the_results": {"notes": ["The plasma frequency is 4.58 eV in the ab plane and 3.22 along c, with a root mean square of 4.17. On their own k-mesh, these sums have 0.64 states per eV and atom at the Fermi level.", "The resistivity times λ is 10.4 × 10⁻¹⁶ Ω m² in the ab plane and 20.1 along c, with a harmonic mean of 12.4.", "The remaining notes are on the crystal's structure and ground state.", "The crystal lies 53 meV per atom above another structure of this formula, one from the Materials Project in space group I4/mmm."]}, "run_times": {"this_property": ["r²SCAN single point with band energies (10 atoms, 294 k-points, bands at 72 k-points): 11 s on 4 vCPUs (AMD EPYC).", "r²SCAN single point with band energies, 9 runs (10 atoms, 294 k-points): from 7 s (bands at 360 k-points) to 17 s (bands at 1,128 k-points) on 16 vCPUs (AMD EPYC), summing to 1.8 min.", "BoltzTraP2, band interpolation and Boltzmann transport, 5 runs (10 atoms, 6 bands): from 4 s (72 irreducible k-points) to 44 s (2,256 irreducible k-points) on 4 vCPUs (AMD EPYC), summing to 69 s.", "Together these used 33 vCPU-minutes."]}}